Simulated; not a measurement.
{"formula": "AgI", "space_group": "P6_3mc", "property": "the elastic constants, and the bulk, shear and Young's moduli", "method": {"name": "small strains, starting from the crystal as relaxed in MS2", "program": "VASP 6.6.1", "run_in": "MS2", "as_run": ["VASP strained the relaxed crystal, in MS2."], "in_general": "The cell is strained slightly along each independent direction, its atoms are relaxed, and the elastic constants are read from the stresses, in the ground state's own method and magnetic order. The moduli are Hill's means for a dense polycrystal at 0 K. They say how a perfect crystal gives at first, and nothing of when it yields or breaks. Our DFT code, VASP or ABINIT gives the forces and stresses, and our own scripts fit the constants to them. Outside our DFT code they also relax the atoms, and they correct VASP's stress for its cutoff."}, "notes": ["VASP strained the relaxed crystal, in MS2."], "values": {"bulk_modulus_in_GPa": 29, "shear_modulus_in_GPa": 5, "Young's_modulus_in_GPa": 15}, "structure": {"cell": {"a": 4.608, "c": 7.517}, "sites": [["Ag", "2b", "1/3", "2/3", 0], ["I", "2b", "1/3", "2/3", 0.3749]], "relaxed_in": "MS2", "starting_structure": "a measured one from the Crystallography Open Database"}, "notes_on_the_results": {"notes": ["Elastic constants in GPa (atoms relaxed under strains of about 1%, x along a and y in the plane of a and b): C₁₁ = 36.8, C₁₂ = 26.6, C₁₃ = 23.6, C₃₃ = 42.0, C₄₄ = 4.6.", "A polycrystal, by Hill's mean: bulk modulus 29.2 GPa, shear modulus 5.5 GPa, Young's modulus 15.5 GPa, Poisson's ratio 0.41."]}, "run_times": {"this_calculation": ["The learned potential PET-OMat, finite-difference Hessian to precondition DFT's relaxation, 5 runs (4 atoms): 9 to 10 s each on 4 vCPUs (AMD EPYC), summing to 48 s.", "VASP, MS2 relaxation in a fixed cell for the elastic constants, 3 runs (4 atoms, 196 k-points): from 3.6 min (3 steps) to 4.6 min (2 steps) on 4 vCPUs (AMD EPYC), summing to 13 min.", "VASP, MS2 relaxation in a fixed cell for the elastic constants, 2 runs (4 atoms, 196 k-points, 3 steps): 2.5 to 3.0 min each on 16 vCPUs (AMD EPYC).", "Together these used 2.4 vCPU-hours."]}}